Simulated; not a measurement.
{"formula": "SrErCuS3", "space_group": "Cmcm", "property": "refractive index and optical absorption", "method": {"name": "r²SCAN by independent particles, moved to HSE06's gap, without excitons, local fields, phonons or spin–orbit coupling", "program": "our DFT code"}, "notes": ["The 4f electrons of Er are held in the core, so every transition from or to them is missing, and the real crystal can absorb light below these onsets.", "The onsets share the error of HSE06's gap. In our tests on 80 compounds of Cu or Ag, HSE06 missed the measured gap by 0.35 eV on average, and was usually too narrow.", "Coordinates of k are in the reciprocal axes of the conventional cell.", "The remaining notes are on the crystal's structure and ground state.", "Er is calculated as trivalent, with its 4f electrons held in the core, so their moment and levels are left out. Its PAW file is pslibrary's, regenerated with an added f projector that was set by agreement with VASP.", "r²SCAN puts Cu's and Ag's filled d levels too high, so such a compound's gap is typically 0.6 to 1.1 eV too narrow, and can close."], "structure": {"cell": {"a": 3.91, "b": 12.998, "c": 10.105}, "sites": [["Sr", "4c", 0, 0.2517, 0.25], ["Er", "4a", 0, 0, 0], ["Cu", "4c", 0, 0.5277, 0.25], ["S", "4c", 0, 0.9249, 0.25], ["S", "8f", 0, 0.3646, 0.5675]], "relaxed_in": "r²SCAN", "starting_structure": "a measured one from the Crystallography Open Database"}, "values": {"refractive_index_at_long_wavelengths": 2.41, "electronic_permittivity": 5.8, "refractive_index_at_589_nm": 2.54, "refractive_index_at_589_nm_by_polarisation": {"along a": 2.57, "along b": 2.49, "along c": 2.56}, "birefringence_at_long_wavelengths": 0.075, "birefringence_at_589_nm": 0.085, "abbe_number": null, "onset_of_direct_absorption_at_1_per_μm_eV": 2.96, "onset_above_band_gap_eV": 0.72, "onset_of_direct_absorption_at_10_per_μm_eV": 4.08, "direct_absorption_at_589_nm_per_μm": 0, "efficiency_of_an_ideal_solar_cell_0.5_μm_thick_by_direct_absorption_percent": 4.7}, "ground_state": {"method": "r²SCAN", "program": "our DFT code", "energy_above_hull_meV_per_atom": 0, "magnetic_order_without_4f_moments": "none"}, "notes_on_the_results": {"notes": ["Every transition is moved up by 0.74 eV, which makes the least direct gap 2.47 eV, as in HSE06. The band gap in HSE06 is 2.25 eV, and without phonons nothing is absorbed between the two.", "The transition across r²SCAN's least direct gap, at the zone-boundary point k = (0, 1, 0), is forbidden or nearly so: its Kane energy 2|p|²/m is under 0.01 eV. The first transition at that point whose mean Kane energy is 1 eV or more lies 1.74 eV higher.", "Direct absorption that is under 1 per μm, but can still matter in a thick piece, begins at the least direct gap of 2.47 eV.", "Some polarisation reaches 1 per μm at 2.94 eV, and at 3.23 eV all of them do, a spread of 0.29 eV. By axis, it is first reached at 3.00 eV along a, 2.94 eV along b and 3.23 eV along c.", "Up to 9 eV, the mean ε₂, smoothed, has peaks of 11 at 4.7 eV and 7.9 at 8.3 eV.", "The mean index rises by 0.1184 from 656 to 486 nm, for an Abbe number of 13.0, which doesn't count, since the crystal absorbs at or near those wavelengths.", "Sunlight (AM1.5G) offers 9.8 mA/cm² above the band gap of 2.25 eV, of which a film 500 nm thick on a mirror, with no reflection at its front, absorbs 2.7 by direct transitions. With only the radiative loss of a perfect absorber with that gap, a film's efficiency would be 4.7%."], "on_the_method": {"known_error": "We have no test with 4f electrons held in the core, and in our tests on 54 other crystals with direct gaps over 1.2 eV, it missed the refractive index measured below the gap by 3% on average."}}, "run_times": {"this_property": ["Our DFT code, HSE06 single point (12 atoms, 48 k-points): 46 s on 16 vCPUs (AMD EPYC).", "Our DFT code, r²SCAN single point with independent-particle optics, 2 runs (12 atoms, 80 k-points): 23 s (1 k-point for the optics, 41 empty bands) and 5.2 min (69 empty bands) on 4 vCPUs (AMD EPYC).", "Together these used 35 vCPU-minutes."]}}